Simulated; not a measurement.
{"formula": "MoRh2Cu", "space_group": "I4/mmm", "property": "electric field gradients and quadrupole couplings", "method": {"name": "r²SCAN", "program": "dft", "known_error": "In our tests on 74 crystals, 83 quadrupole couplings of various elements lay typically 10% from the measured ones, and within 25% four times in five, though small ones can be far off."}, "notes": ["The gradients are for atoms at rest. Vzz is the tensor's principal value of largest size. A coupling is the size of eQVzz/h, for the isotope's tabulated quadrupole moment Q (Stone, IAEA, INDC(NDS)-0833, 2021)."], "caution": "Some of these results are doubtful; see the notes after them.", "values": {"sites": {"Mo": {"Vzz_1e21_V_per_m2": -0.35, "asymmetry": 0.0, "isotope": "95Mo", "quadrupole_coupling_size_MHz": 0.188, "highest_NQR_line_MHz": 0.056}, "Rh": {"Vzz_1e21_V_per_m2": 0.95, "asymmetry": 0.0}, "Cu": {"Vzz_1e21_V_per_m2": -2.49, "asymmetry": 0.0, "Vzz_axis": "along c", "isotope": "63Cu", "quadrupole_coupling_size_MHz": 13.2, "highest_NQR_line_MHz": 6.62}}}, "structure": {"cell": {"a": 3.867, "c": 7.277}, "sites": [["Mo", "2a", 0, 0, 0], ["Rh", "4d", 0, 0.5, 0.25], ["Cu", "2b", 0, 0, 0.5]], "relaxed_in": "r²SCAN", "starting_structure": "a calculated one from the Alexandria database"}, "ground_state": {"method": "r²SCAN", "program": "dft", "energy_above_hull_meV_per_atom": 54, "magnetic_order": "none"}, "notes_on_the_results": {"notes": ["By Löwdin's projections, Cu's d orbitals hold 9.66 electrons, and dxy + dx²−y² − (dxz + dyz)/2 − dz² is −0.05, with z along the axis of Vzz. These counts move charge from anions to cations, so they compare only between sites with like neighbours, and to about 0.03 electron. A positive imbalance makes Vzz more positive, but uneven p orbitals, which aren't counted, often outweigh it.", "At Mo and Rh, a coarser mesh of k-points may change the gradient by up to a quarter, or by 0.04 × 10²¹ V/m² where it is small."]}, "run_times": {"this_property": ["r²SCAN single point with electric field gradients (4 atoms, 21,296 k-points): 13 s on 16 vCPUs (AMD EPYC).", "r²SCAN single point with electric field gradients (4 atoms, 7,776 k-points): 20 s on 4 vCPUs (AMD EPYC).", "r²SCAN single point (4 atoms, 3,888 k-points): 20 s on 4 vCPUs (AMD EPYC).", "Together these used 6.1 vCPU-minutes."]}}